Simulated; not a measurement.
{"formula": "Cu2ZnSnTe2Se2", "space_group": "C2", "property": "surface energy and work function", "of": {"face": "(0 0 1)", "termination": "half a plane of Zn, with Te at 0.54 Å beneath it as cut"}, "method": {"name": "r²SCAN+rVV10 on a slab", "program": "dft", "known_error": "In our r²SCAN tests, work functions were 0.2 eV too low on average and up to 0.7 (37 faces of 16 crystals), and five elements' mean surface energies within 21% of measurement; compounds' are untested."}, "notes": ["The surface stress is rough: in our test on one face of a metal, it went from 0.8 to 1.9 N/m with the mesh and the thickness.", "The cut leaves half of one plane on each side, and a face that ends in a whole plane can have very different values.", "The cut breaks 5.2 Cu–Te (2.56 Å), 2.6 Zn–Se (2.47 Å) and 2.6 Zn–Te (2.64 Å) bonds per nm², for the two new faces together.", "The slab is bare and stoichiometric. A learned potential (PET-OMat) chose its cut and starting positions, from which r²SCAN+rVV10 relaxed it. A reconstruction may have been missed, and no other thickness was tried.", "The values leave out spin–orbit coupling.", "The remaining notes are on the crystal's structure and ground state.", "r²SCAN+rVV10 puts Cu's and Ag's filled d levels too high, so such a compound's gap is typically 0.6 to 1.1 eV too narrow, and can close."], "caution": "Some of these results are doubtful; see the notes after them.", "structure": {"cell": {"a": 13.128, "b": 5.882, "c": 5.869, "beta": 116.36}, "sites": [["Cu", "4c", 0.25, 0, 0.2766], ["Zn", "2a", 0, 0.5186, 0], ["Sn", "2b", 0, 0.9775, 0.5], ["Te", "4c", 0.1383, 0.2591, 0.8968], ["Se", "4c", 0.1333, 0.7389, 0.3715]], "relaxed_in": "r²SCAN+rVV10", "starting_structure": "a calculated one from the Open Quantum Materials Database", "slab": {"atoms": 48, "thickness_A": 15.8, "surface_cell": {"a": 5.88, "b": 13.13, "gamma": 90.0}}}, "values": {"surface_energy_J_per_m2": 0.59, "work_function_eV": null, "tensile_surface_stress_averaged_over_directions_N_per_m": 0.1, "outer_atoms_move_out_from_slab_middle_A": {"Zn": -1.76}}, "ground_state": {"method": "r²SCAN+rVV10", "program": "dft", "energy_above_hull_meV_per_atom": 36, "magnetic_order": "none"}, "notes_on_the_results": {"notes": ["The crystal has next to no gap, but the slab has one of 0.55 eV, and its Fermi level is taken at the middle of that. So its levels are unreliable, and aren't given as values.", "Relaxing forms new Cu–Zn bonds of 2.52 Å.", "It moves Zn atoms by up to 1.8 Å, so the values are of a face that has rearranged, and may no longer end as it was cut.", "Another cut of this face gives 0.69 J/m², as the mean of its two sides.", "Another cut of this face gives 0.58 J/m², as the mean of its two sides."]}, "run_times": {"this_property": ["The learned potential PET-OMat, first guess at the structure, which DFT may not use (8 atoms): 7 s on 4 vCPUs (AMD EPYC).", "The learned potential PET-OMat, screening and relaxations of candidate slabs, 3 runs (at most 112 atoms): from 66 s (1 face) to 6.3 min (15 faces) on 16 vCPUs (AMD EPYC), summing to 8.7 min.", "r²SCAN+rVV10 relaxation in a fixed cell, 7 runs (cell with vacuum): from 47 s (24 atoms, 49 k-points, 4 steps) to 7.3 min (48 atoms, 24 k-points, 13 steps) on 16 vCPUs (AMD EPYC), summing to 25 min.", "r²SCAN+rVV10 single point, 13 runs: from 44 s (8 atoms, 1,040 k-points) to 2.5 min (48 atoms, 40 k-points, cell with vacuum) on 16 vCPUs (AMD EPYC), summing to 20 min.", "r²SCAN+rVV10 single point with band energies, 5 runs (cell with vacuum): from 86 s (24 atoms, 100 k-points, bands at 28 k-points) to 3.7 min (48 atoms, 50 k-points, bands at 18 k-points) on 16 vCPUs (AMD EPYC), summing to 14 min.", "Together these used 18 vCPU-hours.", "These runs were for 7 cuts of its faces together."]}}